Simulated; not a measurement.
{"formula": "CsSrNpBr6", "space_group": "Cc", "property": "relaxed structure and formation energy", "method": {"name": "r²SCAN+rVV10", "program": "dft", "known_error": "On compounds of Pa to Cm in our tests, with or without rVV10, it missed over 50 measured formation enthalpies by 0.07 to 0.08 eV per atom and 147 volumes by 2.2% on average."}, "notes": ["A learned potential took the relaxation's first steps, and DFT finished it. No distortion of lower symmetry was looked for, except any that an order of spins or orbitals brings, so the crystal may be unstable against one.", "In our tests the cohesive energies of Th to Cm missed by up to 1 eV per atom.", "A label such as Br1 counts that element's sites, in the structure's order.", "A partly filled 5f shell has several states in r²SCAN, and a calculation can end in one that is up to 0.1 eV per atom above the lowest, with another gap and another ranking of the magnetic orders. An order of the 5f electrons can distort a crystal far more here than it really does: in our tests it strained a cubic one by 3.5%.", "The moments on neptunium are the spins alone, without the orbital moment, which opposes the spin and is usually as large or larger. The real moments on neptunium, and their order, may be quite different, or they may vanish.", "Neptunium has no stable isotope, so this crystal is radioactive.", "r²SCAN+rVV10 can choose the wrong magnetic order, or give one to a crystal that really has none."], "caution": "Some of these results are doubtful; see the notes after them.", "structure": {"cell": {"a": 7.749, "b": 13.516, "c": 12.624, "beta": 90.07}, "sites": [["Cs", "4a", 0, 0.0006, 0], ["Sr", "4a", 0.0015, 0.3327, 0.1786], ["Np", "4a", 0.0011, 0.3343, 0.6579], ["Br", "4a", 0.1286, 0.1566, 0.7633], ["Br", "4a", 0.1694, 0.1407, 0.2633], ["Br", "4a", 0.2016, 0.4877, 0.7645], ["Br", "4a", 0.2771, 0.2761, 0.5164], ["Br", "4a", 0.2807, 0.2772, 0.0169], ["Br", "4a", 0.4474, 0.0005, 0.5179]], "relaxed_in": "r²SCAN+rVV10", "before_relaxation": {"source": "a calculated one from the Alexandria database", "space_group": "P-31c", "cell": {"a": 7.873, "c": 15.604}, "sites": [["Cs", "2b", 0, 0, 0], ["Sr", "2c", "1/3", "2/3", 0.25], ["Np", "2d", "2/3", "1/3", 0.25], ["Br", "12i", 0.0158, 0.384, 0.6426]]}}, "values": {"formation_energy_eV_per_atom": -2.094, "cohesive_energy_eV_per_atom": 3.93, "band_gap_eV": 1.92, "gap_is_direct": true, "least_direct_gap_eV": 1.92, "density_g_per_cm3": 4.71, "volume_Å3_per_atom": 36.73, "magnetic_order": "ferromagnetic", "kind_of_order_is_decided_in_this_method": false, "net_moment_μB_per_formula_unit": 4.0, "dimensions_of_bonding": 3, "is_polar": true, "nearest_neighbours_Å": {"Np–Br": 2.89, "Sr–Br": 3.06, "Cs–Br": 3.47}, "neighbours": {"Cs": "12 Br at 3.47 to 4.33 Å", "Sr": "6 Br at 3.06 to 3.09 Å", "Np": "6 Br (2 at 2.89, 1 at 2.90 and 3 at 2.92 Å) [NpBr₆ octahedron, angles 79 to 101°]", "Br1, Br2 and Br3": "1 Np at 2.92 Å, 1 Sr at 3.08 to 3.09 Å and 2 Cs at 3.77 to 4.07 Å", "Br4 and Br5": "1 Np at 2.89 to 2.90 Å, 1 Sr at 3.06 to 3.07 Å and 1 Cs at 3.47 to 3.48 Å", "Br6": "1 Np at 2.89 Å, 1 Sr at 3.06 Å and 2 Cs at 3.47 and 4.29 Å"}}, "notes_on_the_results": {"notes": ["The crystal's structure is within 0.1 Å of space group P31c.", "The crystal's relaxation began in space group P-31c with 18 atoms in the primitive cell, and didn't keep that symmetry.", "Through its 6 Br, Sr shares edges with 3 Np. Through its 6 Br, Np shares edges with 3 Sr. That count leaves out Cs.", "The formation energy is relative to bcc Cs, fcc Sr (ferromagnetic in r²SCAN+rVV10, unlike the real metal; the moments lower that metal by about 8 meV per Sr atom), α-Np and solid Br₂.", "No energy above the hull was calculated in this method.", "The magnetic order is undecided, since the lowest states are too close to rank with confidence. The spins lie 7.7 Å or more apart and hardly couple, so they would be paramagnetic at all but the lowest temperatures.", "The band gap is direct, at Γ. Both edges of the gap belong to the majority spin. The conduction bands are as low at the zone-boundary point k = (0, 1, 0), to within 0.01 eV. r²SCAN puts the filled 5f levels of neptunium too high and the empty ones too low, so the real gap may be much wider than r²SCAN's, as it was by 1.5 to 2 eV in our tests of three dioxides. Here k is in the reciprocal axes of the conventional cell.", "The crystal's relaxation moved far from the starting structure.", "The f electrons can settle in several states here, and a plain start needn't reach the lowest. So after a first relaxation and search of the magnetic orders, the DFT code searched for it, on coarse settings and with no symmetry imposed. The r²SCAN+rVV10 structure and order were then found again, starting from that search's orbitals. A lower state may still exist, as in a larger cell. Each search of the orbitals was also tried with a negligible U, of 10⁻⁶ eV, which can change where it ends. The crystal isn't compared with competing phases, since their orbitals weren't searched in that way. The ground state wasn't run with spin–orbit coupling, since such a run can't be started from chosen orbitals here."]}, "run_times": {"relaxation_and_ground_state": ["The learned potential PET-OMat, first guess at the structure, which DFT may not use (18 atoms): 12 s on 4 vCPUs (AMD EPYC).", "r²SCAN+rVV10 single point, 18 runs (spin-polarised): from 2.3 min (18 atoms, 18 k-points, light settings) to 57 min (36 atoms, 12 k-points, light settings) on 4 vCPUs (Intel Xeon), summing to 4.1 h.", "r²SCAN+rVV10 single point, 13 runs (spin-polarised): from 25 s (18 atoms, 100 k-points, light settings) to 7.8 min (18 atoms, 32 k-points) on 16 vCPUs, summing to 26 min.", "r²SCAN+rVV10 relaxation, 9 runs (spin-polarised): from 80 s (18 atoms, 18 k-points, 2 steps) to 59 min (18 atoms, 75 k-points, 2 steps) on 16 vCPUs (Intel Xeon), summing to 2.4 h.", "r²SCAN+rVV10 relaxation, 2 runs (36 atoms, 48 k-points, spin-polarised, 2 steps): 61 to 86 min each on 32 vCPUs (Intel Xeon).", "r²SCAN+rVV10 search for the lowest filling of the orbitals, 2 runs (18 atoms, 4 k-points, spin-polarised, light settings): 76 s to 1.7 min each on 8 vCPUs (Intel Xeon).", "r²SCAN+rVV10 search for the lowest filling of the orbitals, 4 runs (spin-polarised, light settings): from 7.2 min (18 atoms, 4 k-points) to 32 min (36 atoms, 2 k-points) on 4 vCPUs (Intel Xeon), summing to 68 min.", "r²SCAN+rVV10 single point, with its SCF unconverged (18 atoms, 32 k-points, spin-polarised): 32 min on 4 vCPUs (Intel Xeon).", "r²SCAN+rVV10 relaxation, unconverged (18 atoms, 18 k-points, spin-polarised, 30 steps): 65 min on 16 vCPUs (Intel Xeon).", "r²SCAN+rVV10 relaxation, with its SCF unconverged (18 atoms, 18 k-points, spin-polarised): 34 min on 4 vCPUs (Intel Xeon).", "r²SCAN+rVV10 relaxation, with its SCF unconverged, 4 runs (spin-polarised): from 22 min (18 atoms, 75 k-points) to 61 min (36 atoms, 48 k-points) on 16 vCPUs (Intel Xeon), summing to 2.5 h.", "r²SCAN+rVV10 single point with band energies, 2 runs (18 atoms, 96 k-points, spin-polarised): 22 min (bands at 22 k-points) and 24 min (bands at 52 k-points) on 16 vCPUs (Intel Xeon).", "Together these used 218 vCPU-hours."]}}